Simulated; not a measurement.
{"formula": "IrO2", "space_group": "P4_2/mnm", "property": "relaxed structure and ground state", "method": {"name": "r²SCAN0", "program": "dft", "in_general": "The crystal is relaxed with density functional theory in a plane-wave PAW code, using r²SCAN0, a hybrid of r²SCAN with a quarter of exact exchange, with spin. DFT starts from a learned potential's guess (PET-MAD or PET-OMat) where that lies near the starting structure, and from the starting structure too where the guess goes far. A few collinear magnetic orders are tried wherever a moment survives, and the relaxation keeps the starting symmetry unless such an order lowers it. All this is at 0 K, for perfectly ordered crystals, without zero-point energy, spin–orbit coupling, a Hubbard U or long-range dispersion forces. Here r²SCAN relaxes each crystal first and searches its magnetic orders. r²SCAN0 then relaxes it again on a coarser k-mesh, and its energy is corrected to the usual mesh by the change that r²SCAN shows between the two. In HSE06, where we tested it, that leaves an error of about 2 meV per atom in an insulator, and up to 20 in a metal. Where both functionals give a crystal no moments and a gap of over 0.15 eV, and r²SCAN shows that the coarser mesh displaces its structure, that is corrected in the same way."}, "notes": ["r²SCAN0 began from r²SCAN's result, and ran on a coarser k-mesh. Its energy is corrected to the usual mesh by the change that r²SCAN shows between the two, which in a metal leaves it uncertain by 5 to 20 meV per atom."], "caution": "Some of these results are doubtful; see the notes after them.", "structure": {"cell": {"a": 4.469, "c": 3.14}, "sites": [["Ir", "2a", 0, 0, 0], ["O", "4f", 0.3065, 0.3065, 0]], "relaxed_in": "r²SCAN0", "starting_structure": "a measured one from the Crystallography Open Database", "before_relaxation": {"space_group": "P4_2/mnm", "cell": {"a": 4.505, "c": 3.159}, "sites": [["Ir", "2a", 0, 0, 0], ["O", "4f", 0.3077, 0.3077, 0]]}}, "values": {"volume_Å3_per_atom": 10.45, "density_g_per_cm3": 11.87, "formation_energy_eV_per_atom": -0.931, "band_gap_eV": 0.0, "magnetic_order": "ferromagnetic", "net_spin_moment_μB_per_formula_unit": 1.0, "largest_atomic_spin_moment_μB": 0.46}, "measured": ["Measured at an unlisted temperature: a = 4.505 Å and c = 3.159 Å (Bolzan et al., Acta Crystallographica B, 1997; COD 2101854). The relaxed volume is 2.2% smaller. In the measured cell, the relaxed fractional coordinates put every atom within 0.01 Å of its measured place."], "notes_on_the_results": {"notes": ["Relaxed IrO₂: space group P4_2/mnm, 6 atoms in the primitive cell, 10.45 Å³ per atom, 11.87 g/cm³", "Neighbours: Ir has 6 O (2 at 1.94 and 4 at 1.99 Å) [IrO₆ octahedron, angles 76 to 104°]. O has 3 Ir (1 at 1.94 and 2 at 1.99 Å). The shortest Ir–Ir distance is 3.14 Å.", "Formation energy: −0.931 eV per atom, from fcc Ir (space group Fm-3m) and O₂ molecules.", "Magnetism: ferromagnetic, with a net moment of 1.00 μB per formula unit (μ₀M = 0.372 T). The moments within atomic spheres, whose radii are about 0.4 of each atom's shortest bond and so grow with it, are Ir 0.46, O 0.18 μB. r²SCAN gives smaller moments or none. These came from a start with parallel high spins in r²SCAN0, which ended 75 meV per atom below its run from r²SCAN's state, before any atom moved. Opposed spins of that size weren't tried, so they may lie lower.", "r²SCAN had relaxed the crystal to 10.61 Å³ per atom.", "Band gap (r²SCAN0): none, so it is a metal. The run keeps the crystal's symmetry, so it would miss a gap that needs orbitals or charges to order."]}, "run_times": {"this_calculation": ["r²SCAN single point, 17 runs: from 3 s (6 atoms, 300 k-points, light settings) to 25 s (12 atoms, 160 k-points, spin-polarised, light settings) on 4 vCPUs, summing to 2.6 min.", "r²SCAN single point (12 atoms, 192 k-points, spin-polarised, light settings): 5 s on 16 vCPUs (AMD EPYC).", "r²SCAN relaxation, 2 runs (6 atoms, 588 k-points, spin-polarised): 7 s (5 steps) and 7 s (6 steps) on 16 vCPUs (AMD EPYC).", "r²SCAN single point (6 atoms, 300 k-points, spin-polarised, light settings): 13 s on 4 vCPUs (AMD EPYC).", "r²SCAN+U single point, 23 runs: from 4 s (6 atoms, 175 k-points, spin-polarised) to 15 s (6 atoms, 1,408 k-points, spin-polarised) on 4 vCPUs, summing to 2.4 min.", "r²SCAN+U single point, 2 runs (12 atoms, spin-polarised): 5 s (192 k-points, light settings) and 11 s (704 k-points) on 16 vCPUs (AMD EPYC).", "r²SCAN+U search for the lowest filling of the orbitals, 2 runs (spin-polarised, light settings): 7 s (12 atoms, 30 k-points) and 8 s (6 atoms, 54 k-points) on 4 vCPUs (AMD EPYC).", "r²SCAN0 single point, 4 runs (6 atoms, 250 k-points): from 17 s to 3.0 min (spin-polarised) on 16 vCPUs, summing to 4.8 min.", "PBEsol+U single point (6 atoms, 54 k-points, spin-polarised): 3 s on 4 vCPUs (AMD EPYC).", "r²SCAN0 relaxation (6 atoms, 250 k-points, spin-polarised, 5 steps): 3.9 min on 16 vCPUs (AMD EPYC).", "Together these used 2.9 vCPU-hours."]}}